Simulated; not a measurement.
{"formula": "CaRh5P2", "space_group": "Immm", "property": "Bader charges", "method": {"name": "r²SCAN, with Bader's analysis of the density", "program": "our DFT code", "known_error": "In our tests on over 100 crystals, our DFT code's and VASP's mean charges of an element differed by 0.01 e in the median, and by about 0.3 e at most, in perchlorates, where our DFT code's match a calculation with all the electrons."}, "notes": ["A Bader charge is not an oxidation state: in a salt it's usually smaller, and in an alloy it also counts how the atoms share the space.", "Our own script averages the atoms' charges, and gives any maximum of the density on a bond between two like atoms of a non-metal or metalloid to those atoms.", "Electrons between the atoms, as in an electride, count as an atom's unless the density has a maximum there."], "values": {"mean_charges_e": {"Ca": 1.44, "Rh": -0.26, "P": -0.08}, "mean_basin_volumes_Å3": {"Ca": 12.8, "Rh": 16.6, "P": 13.3}}, "structure": {"cell": {"a": 3.868, "b": 6.691, "c": 9.463}, "sites": [["Ca", "2a", 0, 0, 0], ["Rh", "2d", 0.5, 0, 0.5], ["Rh", "8l", 0, 0.2008, 0.3481], ["P", "4j", 0.5, 0, 0.2611]], "relaxed_in": "r²SCAN", "starting_structure": "a calculated one from the Alexandria database"}, "ground_state": {"method": "r²SCAN", "program": "our DFT code", "energy_above_hull_meV_per_atom": 7, "magnetic_order": "none"}, "run_times": {"this_property": ["Our DFT code, r²SCAN single point with Bader charges (8 atoms, 864 k-points): 27 s on 4 vCPUs (AMD EPYC)."]}}